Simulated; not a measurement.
{"formula": "PtCrSbO6", "space_group": "P4_2nm", "property": "electronic permittivity and Born charges", "method": {"name": "HSE06 perturbation theory, with the ions held, on the structure from r²SCAN+U (U = 1 eV on Cr), in its magnetic order", "program": "dft", "known_error": "In our tests of HSE06 on 15 magnetic insulators, beside four in which it gave no value or didn't finish, the electronic permittivity was typically 6% from the measured one, and no crystal's mean error was much over 10%, except in two compounds of Eu, whose values were 20 and 51% too high."}, "notes": ["The indices and the reflectance, at normal incidence, hold well below the gap and above the vibrations, and the polarisability is by Clausius and Mossotti's relation. A single permittivity is a mean over directions, and the single index and the reflectance follow from the mean electronic permittivity. The principal indices are listed lowest first, and the birefringence is their spread.", "Tensors have x along a and y in the plane of a and b, and a Born tensor is that of the atom at its site's listed position, with a row for each direction of the field. An element's sites are numbered in the structure's order.", "The structure's stability wasn't tested in HSE06.", "The values leave out spin–orbit coupling.", "The remaining notes are on the crystal's structure and ground state.", "In our tests on oxides, the gap in r²SCAN with a U missed measured ones by 0.5 eV on average, and was about as often too wide as too narrow.", "r²SCAN+U can choose the wrong magnetic order, or give one to a crystal that really has none."], "caution": "Some of these results are doubtful; see the notes after them.", "structure": {"cell": {"a": 4.579, "c": 9.303}, "sites": [["Pt", "2a", 0, 0, 0], ["Cr", "2a", 0, 0, 0.3335], ["Sb", "2a", 0, 0, 0.6657], ["O", "4c", 0.1924, 0.1924, 0.1694], ["O", "4c", 0.1917, 0.1917, 0.4995], ["O", "4c", 0.194, 0.194, 0.8314]], "relaxed_in": "r²SCAN+U (U = 1 eV on Cr)", "starting_structure": "a calculated one from the Alexandria database"}, "values": {"electronic_permittivity": 5.33, "refractive_index": 2.31, "principal_refractive_indices": [2.238, 2.238, 2.446], "birefringence": 0.208, "reflectance_below_the_gap": 0.157, "electronic_polarisability_Å3_per_formula_unit": 13.8, "electronic_permittivity_tensor": [[5.01, 0, 0], [0, 5.01, 0], [0, 0, 5.98]], "born_charges_e": [{"site": "Pt", "mean": 3.29, "tensor": [[3.06, -0.88, 0], [-0.88, 3.06, 0], [0, 0, 3.76]]}, {"site": "Cr", "mean": 3.45, "tensor": [[3.3, -0.73, 0], [-0.73, 3.3, 0], [0, 0, 3.77]]}, {"site": "Sb", "mean": 5.36, "tensor": [[5.3, -0.86, 0], [-0.86, 5.3, 0], [0, 0, 5.48]]}, {"site": "O1", "mean": -2.08, "tensor": [[-1.87, -0.91, -0.14], [-0.91, -1.87, -0.14], [-0.31, -0.31, -2.5]]}, {"site": "O2", "mean": -2.05, "tensor": [[-2.18, -1.18, 0.04], [-1.18, -2.18, 0.04], [-0.15, -0.15, -1.78]]}, {"site": "O3", "mean": -1.93, "tensor": [[-1.78, -0.81, 0.29], [-0.81, -1.78, 0.29], [0.29, 0.29, -2.22]]}]}, "ground_state": {"method": "r²SCAN+U", "program": "dft", "energy_above_hull_meV_per_atom": 0, "magnetic_order": "antiferromagnetic"}, "notes_on_the_results": {"notes": ["Those differ slightly, which adds to the error of any difference between the runs, and can by itself fail a check.", "The field's first k-mesh was too coarse, so HSE06's response is from a finer one."]}, "run_times": {"this_property": ["HSE06 single point (36 atoms, 16 k-points, spin-polarised): 60 s on 16 vCPUs (AMD EPYC).", "HSE06 DFPT permittivity and Born charges with their ground state (36 atoms, 16 k-points, spin-polarised): 26 min on 32 vCPUs (AMD EPYC).", "PBEsol+U single point (36 atoms, 32 k-points, spin-polarised): 27 s on 4 vCPUs (AMD EPYC).", "PBEsol+U single point (36 atoms, 100 k-points, spin-polarised): 18 s on 16 vCPUs (AMD EPYC).", "PBEsol+U single point with band energies, 2 runs (36 atoms, 100 k-points, spin-polarised): 31 s (bands at 22 k-points) and 51 s (bands at 40 k-points) on 16 vCPUs (AMD EPYC).", "HSE06 DFPT permittivity and Born charges with their ground state (36 atoms, 75 k-points, further k-points of its own for the field's response, spin-polarised): 15 min on 32 vCPUs (AMD EPYC).", "Together these used 23 vCPU-hours."]}}